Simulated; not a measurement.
{"series": "decomposition of an adsorbed fragment, as the reaction changes (crystal: Si; face: (001)-2×1; cover of the other sites: none; other atom's group: Cl; strain: strained by −3.0% in its plane; at the two atoms of one dimer (Si–SiH₂Cl and Si–Cl))", "what_changes": "the reaction", "about": "These values are gathered from the members' own records, and the series may have further members that aren't given here. A pair of members is compared in the methods that have both. The methods disagree on it if two put it in opposite orders, each by more than any stated margin, and it's otherwise too close to tell if one is within that margin. Signs are counted likewise. A percentage is null where the mean size is within the margin. Agreement between methods doesn't show that they're right.", "quantities": [{"quantity": "the reaction energy, in eV", "methods_and_checks": ["Plane-wave PAW DFT on slabs in the DFT code, with no zero-point terms. A learned potential proposed the structures, r²SCAN+rVV10 converged them, and any other method is a single point on those. This sort of step missed our check against measurements. Against a barrier that we estimated from the measured lifetime of SiH₃ on Si(001) and an assumed prefactor, with zero-point terms added and the lowest of our mechanisms, r²SCAN+rVV10 was 0.34 eV too low (36% of its size). On the same structures the error was 0.34 eV (37%) in HSE06-D3(BJ), 0.53 eV (56%) in rev-vdW-DF2, 0.40 eV (43%) in RPBE. RPBE has no dispersion term, so can put a state that dispersion binds, as it does a large adsorbed molecule, far too high. The methods' agreement is therefore also counted without it."], "members": [{"member": "SiH₂Cl* → SiHCl* + H*", "note": "Its own record lists a doubt.", "r²SCAN+rVV10": -0.95, "HSE06-D3(BJ)": -0.89, "rev-vdW-DF2": -0.8, "RPBE": -0.85}, {"member": "SiH₂Cl* → SiH₂* + Cl*", "note": "Its own record lists a doubt.", "r²SCAN+rVV10": -0.86, "HSE06-D3(BJ)": -0.83, "rev-vdW-DF2": -0.74, "RPBE": -0.7}], "agreement": {"margin": 0.03, "all methods but RPBE": {"on_each_member's_sign": {"agree": 2, "disagree": 0}, "on_each_pair's_order": {"agree": 1, "disagree": 0}}, "all methods": {"on_each_member's_sign": {"agree": 2, "disagree": 0}, "on_each_pair's_order": {"agree": 1, "disagree": 0}}, "HSE06-D3(BJ) against r²SCAN+rVV10": {"on_each_member's_sign": {"agree": 2, "disagree": 0}, "on_each_pair's_order": {"agree": 1, "disagree": 0}, "mean_difference": 0.045, "mean_absolute_difference_as_percent_of_the_mean_size": 5.0, "mean_absolute_difference_in_changes_between_members_as_percent_of_their_mean_size": 33.3}, "rev-vdW-DF2 against r²SCAN+rVV10": {"on_each_member's_sign": {"agree": 2, "disagree": 0}, "on_each_pair's_order": {"agree": 1, "disagree": 0}, "mean_difference": 0.135, "mean_absolute_difference_as_percent_of_the_mean_size": 14.9, "mean_absolute_difference_in_changes_between_members_as_percent_of_their_mean_size": 33.3}, "RPBE against r²SCAN+rVV10": {"on_each_member's_sign": {"agree": 2, "disagree": 0}, "on_each_pair's_order": {"agree": 1, "disagree": 0}, "mean_difference": 0.13, "mean_absolute_difference_as_percent_of_the_mean_size": 14.4, "mean_absolute_difference_in_changes_between_members_as_percent_of_their_mean_size": 66.7}}}]}